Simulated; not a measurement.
{"formula": "TiRu3O8", "space_group": "Immm", "property": "core-level shift in X-ray photoemission", "of": {"line": "Ru 3d", "reference": "ruthenium, in space group 194"}, "method": {"name": "r²SCAN without spin–orbit coupling, with a core electron lifted to the Fermi level on one atom in a supercell of 48 atoms, and the valence electrons relaxed (ΔSCF). Our own script subtracts the reference crystal's result", "program": "VASP 6.6.1", "known_error": "Our only tests on magnets were ten lines of Fe, Co, Ni, NiO, Co₃Sn₂S₂, CuBi₂O₄ and VN (to which r²SCAN gives moments), of which divalent Cu's lay 1.5 eV below the measured one, and the others from 0.7 below to 0.4 above, while in ionic oxides without moments most lines were about 1 eV too high."}, "notes": ["The sites of Ru are numbered as the structure lists them, and a value without a site is the mean over its atoms.", "A positive shift is a higher binding energy than the reference's. The initial-state part is from the level's depth in the ground state, and the screening part is positive where the hole is screened less well than in the reference. Satellites, vibrations and surfaces are left out.", "The level's depth is from the crystal's own cell, and the screening part from two runs of the supercell with the same settings, with the hole and without. There the hole's atom is a species of its own, and the others may have softer PAW files.", "The reference was calculated at its measured structure.", "The remaining notes are on the crystal's structure and ground state.", "Without a U, r²SCAN can turn an insulating oxide or halide with moments into a metal.", "r²SCAN can give a metal moments that are too large, or that the real one lacks, and can choose the wrong order."], "caution": "Some of these results are doubtful; see the notes after them.", "structure": {"cell": {"a": 5.901, "b": 6.562, "c": 6.548}, "sites": [["Ti", "2a", 0, 0, 0], ["Ru", "2b", 0, 0.5, 0.5], ["Ru", "4f", 0.2579, 0.5, 0], ["O", "4g", 0, 0.3082, 0], ["O", "4h", 0, 0.2101, 0.5], ["O", "8m", 0.2402, 0, 0.2002]], "relaxed_in": "r²SCAN", "starting_structure": "an ordered model of a disordered alloy, made by putting other elements into a structure from the Materials Project or the Crystallography Open Database and relaxing it with the learned potential PET-OMat"}, "values": {"binding_energy_from_the_fermi_level_eV": 280.79, "binding_energy_shift_eV": 0.79, "initial_state_part_eV": 1.04, "screening_part_eV": -0.24, "binding_energy_from_the_fermi_level_by_site_eV": {"Ru1": 280.79, "Ru2": 280.8}, "binding_energy_shift_by_site_eV": {"Ru1": 0.79, "Ru2": 0.8}, "initial_state_part_by_site_eV": {"Ru1": 0.81, "Ru2": 1.15}, "screening_part_by_site_eV": {"Ru1": -0.03, "Ru2": -0.35}, "counted_from": "the Fermi level", "reference_counted_from": "the Fermi level"}, "ground_state": {"method": "r²SCAN", "program": "our DFT code", "energy_above_hull_meV_per_atom": 43, "magnetic_order": "antiferromagnetic", "kind_of_order_is_decided_in_this_method": false}, "notes_on_the_results": {"notes": ["The spins were started in the crystal's antiferromagnetic order. The reference, ruthenium, is calculated with no moments allowed, so any shift includes what the moments themselves do. The calculated moment on Ru, if it is real, would split the line into a multiplet. That is left out, since the level is averaged over both spins, so a spectrum's tallest peak may lie elsewhere. The hole changes its atom's valence moment from 0.7 to 0.0 μB at Ru1 and from 1.0 to 0.2 μB at Ru2. A real line then has satellites, and this is the energy of its best screened part.", "A magnetic oxide or halide that has no gap here may be a false metal, whose orbitals can rearrange throughout the supercell once the hole lowers the symmetry, and so make the hole too cheap. A cell of 24 atoms gives the same cost within 0.1 eV, which shows no sign of such a rearrangement. It doesn't tell whether the real crystal has a gap.", "The remaining notes are on the crystal's structure and ground state.", "The magnetic order is undecided, since the lowest states are too close to rank with confidence.", "The ground state leaves out spin–orbit coupling, which is strong on Ru, and can change or remove the moments, and with them the order and any gap."]}, "run_times": {"this_property": ["VASP, r²SCAN ground state with its core levels, 2 runs: 35 s (2 atoms, 9,216 k-points) and 18 min (24 atoms, 360 k-points, spin-polarised) on 16 vCPUs.", "VASP, r²SCAN ΔSCF core-level binding energy from a ground state and a core-hole run, 5 runs: from 7.2 min (36 atoms, 4×4×4 k-mesh) to 31 min (48 atoms, 4×4×4 k-mesh, spin-polarised) on 16 vCPUs (AMD EPYC), summing to 93 min.", "Together these used 30 vCPU-hours.", "Its runs, timed or not, include those on its reference."]}}